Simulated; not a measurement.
{"formula": "Ba3Ru2O7", "space_group": "I4/mmm", "property": "magnetic ordering temperature, exchange couplings and magnons", "method": {"name": "r²SCAN linear response, with a classical Monte Carlo", "program": "The DFT code and UppASD 6.0.2"}, "notes": ["These values belong to the calculated collinear order, which may well not be the real one, and another order would have others.", "The spins are turned slightly, with all the electrons free to relax, and the energy is mapped on E = −Σ J e·e over pairs of unit vectors, so a positive J favours parallel spins.", "The Curie–Weiss temperature is much rougher than an ordering temperature, and can have the wrong sign where couplings compete.", "A coupling's neighbours are the number of such pairs that an atom of its first site has, on average.", "An element's sites are numbered as they come in the structure.", "The remaining notes are on the crystal's structure and ground state.", "Without a U, r²SCAN can turn an insulating oxide or halide with moments into a metal.", "r²SCAN can give a metal moments that are too large, or that the real one lacks, and can choose the wrong order."], "caution": "Some of these results are doubtful; see the notes after them.", "values": {"curie_temperature_K": 310, "mean_field_temperature_K": 690, "curie_weiss_temperature_K": 690, "model_keeps_the_order": true, "magnon_bandwidth_meV": 446, "spin_wave_stiffness_meV_Å2": 165, "exchange_stiffness_pJ_per_m": 1.6, "mean_spins_with_what_they_induce_μB": {"Ru": 2.08}, "chief_couplings": [{"pair": "Ru–Ru", "distance_Å": 4.03, "neighbours": 1, "J_meV": 85.6}, {"pair": "Ru–Ru", "distance_Å": 4.03, "neighbours": 4, "J_meV": 35.0}, {"pair": "Ru–Ru", "distance_Å": 5.7, "neighbours": 4, "J_meV": -10.2}, {"pair": "Ru–Ru", "distance_Å": 5.7, "neighbours": 4, "J_meV": -4.5}, {"pair": "Ru–Ru", "distance_Å": 6.98, "neighbours": 4, "J_meV": 1.7}, {"pair": "Ru–Ru", "distance_Å": 7.18, "neighbours": 4, "J_meV": 0.23}]}, "structure": {"cell": {"a": 4.032, "c": 21.226}, "sites": [["Ba", "2a", 0, 0, 0], ["Ba", "4e", 0, 0, 0.1833], ["Ru", "4e", 0, 0, 0.4051], ["O", "2b", 0, 0, 0.5], ["O", "4e", 0, 0, 0.3112], ["O", "8g", 0, 0.5, 0.095]], "relaxed_in": "r²SCAN", "starting_structure": "a calculated one, made by putting other elements into a structure from the Materials Project or the Crystallography Open Database and relaxing it with the learned potential PET-OMat"}, "ground_state": {"method": "r²SCAN", "program": "dft", "energy_above_hull_meV_per_atom": 10, "magnetic_order": "ferromagnetic", "kind_of_order_is_decided_in_this_method": false}, "notes_on_the_results": {"notes": ["An oxide or a halide without a gap is often a false metal, whose couplings can be far from the real crystal's.", "In this calculation it is a metal. The moments on O1 (0.28 μB) and O3 (0.19 μB) count as induced, and not as spins. Induced moments are by Hirshfeld's partitioning.", "All of one atom's couplings add up to: Ru +178 meV. The model fades them out between 12 and 24 Å, and each sum is of the faded ones, though the chief couplings are given whole.", "In the model this order is stable against every small turn, so no spiral, canting or other order lies lower.", "The magnons are from linear spin-wave theory without anisotropy. Their stiffness is the geometric mean of three principal values that run from 34 to 360 meV Å². The higher magnons would be broadened by the electrons' spin flips.", "The response is on a k-mesh of 576 points, with a smearing of 0.1 eV.", "A metal's distant couplings converge slowly. In our test on 142 metals of up to 16 atoms, by the force theorem, a k-mesh 1.5 times as fine, with the couplings faded out by 36 Å, changed the mean-field temperature by a median 1%. It changed those stiffnesses and magnon speeds that we would give as values by a median 3%, and one in ten by over 14%, and it reversed the order's stability against small turns in 9 of the metals.", "The remaining notes are on the crystal's structure and ground state.", "The magnetic order is undecided, since the lowest states are too close to rank with confidence.", "The ground state leaves out spin–orbit coupling, which is strong on Ru, and can change or remove the moments, and with them the order and any gap."]}, "run_times": {"this_property": ["r²SCAN single point (12 atoms, 100 k-points, spin-polarised, light settings): 11 s on 4 vCPUs (AMD EPYC).", "r²SCAN single point with exchange couplings (12 atoms, 576 k-points, spin-polarised): 2.7 min on 8 vCPUs (Intel Xeon).", "UppASD, classical Heisenberg Monte Carlo temperature scan with the model's ground state and spin waves (2 spins and 672 couplings per cell, supercells of some thousands of spins): 6.6 min on 2 vCPUs (AMD EPYC).", "Together these used 35 vCPU-minutes."]}}